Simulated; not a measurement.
{"formula": "Rh2NiSi", "space_group": "Fm-3m", "property": "magnetocrystalline anisotropy and orbital moments", "method": {"name": "r²SCAN with spin–orbit coupling, in the projected form, by second variation, summed by tetrahedra", "program": "dft", "known_error": "On 20 ferromagnetic metals in our tests, given their measured structures and orders, it had the measured easy direction for 16 and the anisotropy constant within a factor of two for 10, but another order can reverse its sign. r²SCAN has no unique form for spins that can tilt. On 60 random magnets with small cells, in the DFT code but with smearing, older PAW data and coarser k-meshes, the spin–orbit part in its multicollinear form, which we trust less, differed from the projected form's by a median of 21%, and had the other sign for 6. In the projected form, second variation came within 10% of self-consistent runs for 56 of the 58 of those that had both."}, "notes": ["The anisotropy is for 0 K, and includes the dipolar energy. We haven't tested the orbital moments against measurements.", "The remaining notes are on the crystal's structure and ground state.", "r²SCAN can give a metal moments that are too large, or that the real one lacks, and can choose the wrong order."], "caution": "The crystal's structure or ground state is in some doubt; see the notes after the results.", "values": {"anisotropy_constant_MJ_per_m3": -2.67, "anisotropy_energy_meV_per_magnetic_atom": -0.83, "easy_plane_at_right_angles_to": "[1 1 −1]", "direction_is_clear_of_the_k_point_error": true, "orbital_moments_μB": {"spins along [1 1 −1]": {"Rh": 0.01, "Ni": 0.078}, "spins along [1 −1 0]": {"Rh": 0.01, "Ni": 0.06}}}, "structure": {"cell": {"a": 5.837}, "sites": [["Rh", "8c", 0.25, 0.25, 0.25], ["Ni", "4a", 0, 0, 0], ["Si", "4b", 0.5, 0.5, 0.5]], "relaxed_in": "r²SCAN", "starting_structure": "a calculated one from the Alexandria database"}, "ground_state": {"method": "r²SCAN", "program": "dft", "energy_above_hull_meV_per_atom": 56, "magnetic_order": "antiferromagnetic"}, "notes_on_the_results": {"notes": ["In the calculated order, spins are opposed in 1/4 of the Ni–Ni pairs at 4.13 Å and in half at 5.84 Å. The real crystal's pattern can be another.", "Spin–orbit coupling is added to the collinear state by second variation. In r²SCAN the spin moments within atomic spheres are Rh ±0.33 and ±0.22; Ni ±0.97 μB. The magnetic atoms are taken to be those of Ni.", "The spins lie in the plane at right angles to [1 1 −1]. Along [1 1 −1] they cost 0.83 meV per magnetic atom more, so K = −2.67 MJ/m³, to within about 0.06 from the k-points and how they are summed. The order has less symmetry than the crystal, and this is for the domain whose spins are reversed by the shortest step along [1 1 −2] and kept by that along [112].", "In meV per magnetic atom, the energy along [1 −1 0] less that along [1 1 −1] is made of −0.78 from spin–orbit coupling in second variation with smearing, −0.04 from removing the smearing and −0.02 from the dipolar fields between the atoms (without a sample's shape). Half the change in each element's spin–orbit energy is Rh −1.01, Ni +0.22, Si +0.00. That splits what two elements cause together equally between them, and would add up to the first part if second order were exact.", "Orbital moments are means over a site's atoms, projected on orthogonalised (Löwdin) atomic orbitals, in second variation, and positive where parallel to the atom's spin.", "The dipolar part is summed over the spin density of the run without spin–orbit coupling. It leaves out each atom's field on itself, taking an atom to be all the points that lie nearest to it.", "In its projected form, r²SCAN sees the spin density only along the direction that is being tested, so a tilt of the spins away from that direction has no exchange field.", "The finest k-mesh has 1,568 points. The directions' energies are summed on it by tetrahedra, which have no smearing but converge more slowly with the k-mesh. The density, the spin and orbital moments and the elements' shares have a Gaussian smearing of 0.1 eV. The PAW data and the cutoff, of 528 eV, are the defaults of the DFT code.", "The remaining notes are on the crystal's structure and ground state.", "In its magnetic order, a distortion strains the crystal by up to 1.0% and shifts atoms by up to 0.07 Å, which is averaged out in the structure that is given."]}, "run_times": {"this_property": ["r²SCAN single point (16 atoms, 196 k-points, spin-polarised): 28 s on 4 vCPUs (Intel Xeon).", "NumPy and SciPy, dipolar sum over the spin density: 8 s on 4 vCPUs (Intel Xeon).", "r²SCAN single point with force-theorem magnetic anisotropy, continued from the converged state, 2 runs (16 atoms, 196 k-points, spin-polarised): 2.1 min and 6.2 min (1,568-point k-mesh for the non-self-consistent bands) on 4 vCPUs (Intel Xeon).", "Together these used 36 vCPU-minutes."]}}